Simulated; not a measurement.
{"formula": "Sn3N4", "space_group": "Fd-3m", "property": "an insulator's quasiparticle gap, as photoemission measures it", "method": {"name": "G₀W₀, starting from the crystal as relaxed in r²SCAN", "program": "dft", "settings": {"start": "r²SCAN"}, "as_run": ["G₀W₀ from r²SCAN, by the DFT code, on the structure that r²SCAN relaxed in the DFT code, with the screening's full dependence on frequency and without spin–orbit coupling or phonons."], "by_quantity": ["band gap, least direct gap: G₀W₀ from r²SCAN"], "in_general": "One step of many-body perturbation theory corrects a starting functional's band edges for screened exchange and correlation. Excitons, phonons and spin–orbit coupling, which usually lower absorption edges, are left out. Started from r²SCAN it averaged 0.1 eV above 24 simple solids' measured gaps, and started from HSE06 0.3, scattering by 0.2. From r²SCAN, shallow filled d levels left gaps too narrow, by 1.4 eV in CuCl and 0.5 in ZnO, probably partly because our basis is incomplete. The DFT code calculates the quasiparticle levels. Our own scripts extrapolate them in plane waves and k-points, interpolate the corrections onto the crystal's denser bands, and for heavy atoms may estimate spin–orbit coupling from its effect in r²SCAN."}, "notes": ["G₀W₀ from r²SCAN, by the DFT code, on the structure that r²SCAN relaxed in the DFT code, with the screening's full dependence on frequency and without spin–orbit coupling or phonons."], "structure": {"origin_choice": 2, "cell": {"a": 9.037}, "sites": [["Sn", "8a", 0.125, 0.125, 0.125], ["Sn", "16d", 0.5, 0.5, 0.5], ["N", "32e", 0.259, 0.259, 0.259]], "relaxed_in": "r²SCAN", "starting_structure": "a calculated one from the Materials Project"}, "values": {"band_gap_by_G₀W₀_from_r²SCAN_in_eV": 1.58, "least_direct_gap_by_G₀W₀_from_r²SCAN_in_eV": 1.58, "excess_of_the_least_direct_gap_over_the_band_gap_by_G₀W₀_from_r²SCAN_in_eV": 0}, "notes_on_the_results": {"notes": ["Band gap by G₀W₀: 1.58 eV, direct, at Γ. Other k-points, in another valley or along a flat band, lie so near an edge in energy that whether the gap is direct is too close to tell. Taken at face value, the valence band is 0.02 eV lower at L than at Γ.", "In r²SCAN, G₀W₀'s two edge states lie 0.92 eV apart. With bare exact exchange in place of r²SCAN's exchange and correlation they would lie 7.8 eV apart, so screening takes back 6.2 eV. The quasiparticles' weights Z are 0.76 at the top and 0.81 at the bottom.", "Convergence: 64 k-points, with the screening and the empty bands cut off at 100 eV, give an unconverged 1.44 eV. Extrapolating the mesh, from 27 and 64 points, changes that by +0.03 eV. Extrapolating the basis, by runs with harder PAW files and cutoffs of up to 260 eV on a coarser mesh, and by a remainder that is fitted to higher cutoffs in small cells, changes it by +0.10 eV. The numerical error is about ±0.06 eV, mostly from the basis.", "Spin–orbit coupling changes r²SCAN's gap by under 0.02 eV."], "on_the_method": {"caveats": ["The numerical error is about ±0.06 eV, mostly from the basis."], "uncertainty_of_the_calculation": {"band gap": "0.06 eV"}}}, "run_times": {"this_calculation": ["G₀W₀@r²SCAN quasiparticle energies with their ground state, 6 runs (14 atoms): from 5 s (4 k-points, 481 bands, 100 eV screening cutoff) to 37 s (4 k-points, 1,842 bands, 260 eV screening cutoff) on 4 vCPUs (AMD EPYC), summing to 1.7 min.", "r²SCAN single point with band energies (14 atoms, 5×5×5 k-mesh, bands at 7 k-points): 4 s on 4 vCPUs (AMD EPYC).", "r²SCAN+SOC single point with band energies (14 atoms, 5×5×5 k-mesh, with a search for the band edges over many further k-points): 9 s on 16 vCPUs (Intel Xeon).", "Together these used 9.3 vCPU-minutes."]}}